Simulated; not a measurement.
{"formula": "Zr3Ag2In4", "space_group": "C2/m", "property": "electric field gradients and quadrupole couplings", "method": {"name": "r²SCAN", "program": "dft", "known_error": "In our tests on 74 crystals, 83 quadrupole couplings of various elements lay typically 10% from the measured ones, and within 25% four times in five, though small ones can be far off."}, "notes": ["The gradients are for atoms at rest. Vzz is the tensor's principal value of largest size. A coupling is the size of eQVzz/h, for the isotope's tabulated quadrupole moment Q (Stone, IAEA, INDC(NDS)-0833, 2021). A site's number counts its element's sites in the structure's order.", "Spin–orbit coupling is left out, which can move the gradients at and beside In. In our tests it moved some heavy elements' by next to nothing, and Bi's in Bi₂Se₃ by over half."], "caution": "Some of these results are doubtful; see the notes after them.", "structure": {"cell": {"a": 10.476, "b": 4.756, "c": 8.839, "beta": 120.48}, "sites": [["Zr", "2a", 0, 0, 0], ["Zr", "4i", 0.3355, 0, 0.3318], ["Ag", "4i", 0.3922, 0, 0.7217], ["In", "4i", 0.0663, 0, 0.3942], ["In", "4i", 0.287, 0, 0.9444]], "relaxed_in": "r²SCAN", "starting_structure": "a calculated one from the Alexandria database"}, "values": {"sites": {"Zr1": {"Vzz_1e21_V_per_m2": -13.7, "asymmetry": 0.23, "isotope": "91Zr", "quadrupole_coupling_size_MHz": 58.3, "highest_NQR_line_MHz": 17.3}, "Zr2": {"Vzz_1e21_V_per_m2": -13.4, "asymmetry": 0.12, "isotope": "91Zr", "quadrupole_coupling_size_MHz": 57.0, "highest_NQR_line_MHz": 17.1}, "Ag": {"Vzz_1e21_V_per_m2": 1.89, "asymmetry": 0.34}, "In1": {"Vzz_1e21_V_per_m2": 9.32, "asymmetry": 0.8, "Vzz_axis": "at 89° to its shortest bond (to Ag)", "isotope": "115In", "quadrupole_coupling_size_MHz": 174, "highest_NQR_line_MHz": 27.4}, "In2": {"Vzz_1e21_V_per_m2": 5.43, "asymmetry": 0.93, "Vzz_axis": "at 87° to its shortest bond (to Ag)", "isotope": "115In", "quadrupole_coupling_size_MHz": 101, "highest_NQR_line_MHz": 15.7}}}, "ground_state": {"method": "r²SCAN", "program": "dft", "energy_above_hull_meV_per_atom": 63, "magnetic_order": "none"}, "notes_on_the_results": {"notes": ["By Löwdin's projections, In1's p orbital along the axis of Vzz holds 0.79 electrons, and the two across it 0.89 each on average; In2's p orbital along the axis of Vzz holds 0.82 electrons, and the two across it 0.83 each on average. These counts move charge from anions to cations, so they compare only between sites with like neighbours, and to about 0.03 electron. In our tests an imbalance of under 0.2 electron followed the gradient poorly.", "At Zr1, Zr2 and Ag, a coarser mesh of k-points may change the gradient by up to a quarter, or by 0.04 × 10²¹ V/m² where it is small.", "Where the asymmetry is near 1, Vzz's sign and axis say little."]}, "run_times": {"this_property": ["r²SCAN single point with electric field gradients, 2 runs (9 atoms): 21 s (1,080 k-points) and 35 s (2,304 k-points) on 16 vCPUs (AMD EPYC).", "r²SCAN single point (9 atoms, 480 k-points): 12 s on 16 vCPUs (AMD EPYC).", "Together these used 18 vCPU-minutes."]}}